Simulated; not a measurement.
{"formula": "Ba2CuAu3", "space_group": "Fmmm", "property": "optical response and colour of a metal", "method": {"name": "r²SCAN", "program": "our DFT code", "known_error": "In our tests on 21 metals, its reflectance near 633 nm missed the measured one by 4 percentage points in the median, but by 19 to 28 in copper, TiN and AuAl₂, and in an earlier test by 38 in VN."}, "notes": ["The spectrum is that of independent particles, without local fields or spin–orbit coupling. The free electrons' damping isn't calculated, but taken as 0.1 eV. The transitions between bands are smeared by 0.1 eV, and their lifetimes, which would smooth peaks and dips, are left out.", "A reflectance is a flat surface's at normal incidence, and the colour is that of its mirror reflection in daylight. They and ε are means over polarisations. The film is free-standing and has that mean ε, and the sunlight is AM1.5G. The sphere is far smaller than the wavelength, and a value for a range is a mean over photon energy.", "r²SCAN puts the filled d bands of Au too high, so any transitions from them begin too low, in a true metal by some tenths of an eV.", "The lowest plasmon is taken as the first energy at which ε₁ rises through zero with an ε₂ under 2, or under 5 if that zero is sharp. The strongest peak of energy loss can lie far higher."], "values": {"unscreened_plasma_energy_of_free_electrons_eV": 3.89, "least_unscreened_plasma_energy_over_polarisations_eV": 3.17, "polarisation_of_plasmon_and_onset": "along c", "lowest_plasmon_eV": 7.37, "interband_onset_eV": null, "reflectance_percent": {"450 nm": 41, "550 nm": 45, "633 nm": 49, "650 nm": 49}, "permittivity_at_633_nm": {"ε1": -2.9, "ε2": 14}, "interband_ε2": {"0.5 eV": 26, "0.75 eV": 23, "1 eV": 11, "1.25 eV": 9.5, "1.5 eV": 13, "2 eV": 13, "3 eV": 6.6, "5 eV": 4.7}, "plasmonic_quality_−ε1/ε2_at_633_nm": 0.21, "colour_CIELAB": {"L*": 73, "a*": 2, "b*": 5, "C*": 6}, "sunlight_absorbed_by_an_opaque_piece_percent": 51, "daylight_through_a_10_nm_film_percent": 40, "width_of_hyperbolic_range_eV": 0.0, "absorption_of_a_small_sphere_in_water_um2_per_um3": {"400 to 700 nm": 23, "700 to 1350 nm": 10}, "mean_interband_ε2_from_800_to_2500_nm": 16}, "structure": {"cell": {"a": 8.605, "b": 9.407, "c": 16.31}, "sites": [["Ba", "8f", 0.25, 0.25, 0.25], ["Ba", "8g", 0.2456, 0, 0], ["Cu", "8i", 0, 0, 0.3333], ["Au", "8i", 0, 0, 0.1747], ["Au", "16m", 0, 0.2364, 0.413]], "relaxed_in": "r²SCAN", "starting_structure": "a calculated one from the Alexandria database"}, "ground_state": {"method": "r²SCAN", "program": "our DFT code", "energy_above_hull_meV_per_atom": 16, "magnetic_order": "none"}, "repeats": [{"of": "a metal's optical spectrum", "report": ["Where the record gives no value, any figure that this repeat has for it isn't a value either.", "Optical spectrum by independent particles, in VASP with r²SCAN, on the structure that r²SCAN relaxed in our DFT code, without local fields or spin–orbit coupling. It takes from our DFT code what the highest bands add to ε₁. The free electrons' damping isn't calculated, but taken as 0.1 eV. VASP smears the transitions by 0.25 eV, against 0.1 in our DFT code, so more of the lowest ones' absorption can show at 0.5 eV. VASP's usual k-meshes left some of the spectrum's values unsettled, so they are all from a denser run.", "The free electrons' plasma energy is 3.58 eV (3.1 along a, 3.8 along b and 3.8 along c). The plasmon is given for light polarised along c, where the crystal conducts best. That polarisation's ε₁ first rises through zero at 1.29 eV, but with an ε₂ of 14 that is too damped to count as a plasmon. The lowest zero that is sharp, or has little loss, is the plasmon at 7.40 eV. By axis, the lowest plasmons are: none under 8 eV (a zero at 1.25 eV is too damped) along a, 7.35 eV (a zero at 1.29 eV is too damped) along b and 7.40 eV (a zero at 1.29 eV is too damped) along c.", "The transitions between bands give a mean ε₂ of 34 at 0.5 eV, 14 at 1 eV, 13 at 2 eV, 6.8 at 3 eV and 4.8 at 5 eV. Up to 8 eV, it has a peak of 14 at 1.8 eV. For light polarised along c, their ε₂ is already over 1 at 0.3 eV, the lowest energy that is looked at, so no onset is given. A clear window, in which it stays under 1 just above the plasmon, is looked for only where the plasmon lies under 5 eV.", "At 633 nm (1.96 eV) the mean ε is −0.85 + 14i, so that −ε₁/ε₂ is 0.06, and a flat surface reflects 46%, as a mean over polarisations. By axis, ε is 3.4 + 6.4i along a, −2.7 + 17i along b and −3.2 + 17i along c. By axis it reflects 28% along a, 55% along b and 55% along c, a contrast of 27 points.", "It reflects 40% at 450 nm, 45% at 550 nm and 46% at 650 nm. In daylight that is a lightness L* of 72, with a* = 0 (red is positive and green negative) and b* = 5 (yellow is positive and blue negative), for a chroma of 5.", "An opaque piece absorbs 52% of sunlight (AM1.5G), and a free film 10 nm thick, with its ε averaged over directions, would pass 39% of daylight.", "A sphere of it in water, far smaller than the wavelength, has a cross-section for absorption, in μm² for each μm³, of 23 from 400 to 700 nm and 10 from 700 to 1350 nm, as means over photon energy. It has no strong, clear peak between 0.5 and 5 eV, but rises to 76 by 5 eV. The sphere's plasmon needs ε₁ near −3.5 and a small ε₂.", "From 800 to 2500 nm the transitions between bands give a mean ε₂ of 16. Within that range their ε₂ is 34 at 0.5 eV, 20 at 0.75 eV, 14 at 1 eV, 11 at 1.25 eV and 13 at 1.5 eV.", "From 1.76 eV to 5.84 eV, ε₁ is negative for one polarisation and positive for another, and that is the widest of several such stretches. But to count as hyperbolic it has to be larger in size than ε₂ in both, and no such range is 0.05 eV wide. Within that stretch it comes nearest at 2.30 eV, where ε is 3.7 + 6.1i along a, −3.9 + 12i along b and −3.7 + 11i along c.", "These values are from the mean of the spectra on several k-meshes, whose plasma energies are 3.4, 3.5 and 3.8 eV. The following aren't converged in VASP, but are given, since they differ from our DFT code's by far more than they change between VASP's k-meshes: plasmonic quality −ε₁/ε₂ at 633 nm. The scatter of the plasma energy between VASP's k-meshes moves the following too much for them to count, so they are set aside: plasma energy of the free electrons, 3.58 eV."]}], "notes_on_the_results": {"notes": ["The free electrons' plasma energy is 3.89 eV (3.2 along a, 4.1 along b and 4.3 along c). The plasmon is given for light polarised along c, where the crystal conducts best. That polarisation's ε₁ first rises through zero at 1.27 eV, but with an ε₂ of 12 that is too damped to count as a plasmon. The lowest zero that is sharp, or has little loss, is the plasmon at 7.37 eV. By axis, the lowest plasmons are: none under 8 eV (a zero at 1.28 eV is too damped) along a, 7.33 eV (a zero at 1.27 eV is too damped) along b and 7.37 eV (a zero at 1.27 eV is too damped) along c.", "Up to 8 eV, the mean ε₂ of the transitions between bands has a local peak of 17 at 1.8 eV. For light polarised along c, the ε₂ of the transitions between bands is already over 1 at 0.3 eV, the lowest energy that is looked at, so no onset is given. A clear window, in which it stays under 1 just above the plasmon, is looked for only where the plasmon lies under 5 eV.", "At 633 nm, by axis, ε is 2.9 + 6.8i along a, −5.8 + 17i along b and −5.8 + 17i along c. Depending on the polarisation, it reflects 30% along a, 59% along b and 59% along c, a contrast of 29 points.", "Between 0.5 and 5 eV, a small sphere of it in water absorbs with its most prominent peak at 1.20 eV, where its cross-section for each volume is 13 μm² per μm³ and ε is −1.3 + 5.9i for the polarisation that absorbs most. By 5 eV that cross-section has risen further, to 79. The sphere's plasmon needs ε₁ near −3.5 and a small ε₂.", "From 1.76 eV to 5.68 eV, ε₁ is negative for one polarisation and positive for another, and that is the widest of several such stretches. But to count as hyperbolic it has to be larger in size than ε₂ in both, and no such range is 0.05 eV wide. Within that stretch it comes nearest at 2.12 eV, where ε is 3.1 + 6.0i along a, −5.3 + 13i along b and −5.3 + 13i along c."]}, "run_times": {"this_property": ["Our DFT code, r²SCAN single point with independent-particle optics (12 atoms, 192 k-points, 48-point k-mesh for the optics, 209 bands, k·p interpolation between the k-points): 2.7 min on 4 vCPUs (AMD EPYC)."]}}